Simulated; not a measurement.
{"fragment": "C2", "formula": "C2", "face": "tetragonal WSi₂(112)", "about": "Part of a network of reactions for the thermal atomic layer deposition of WSi2 on itself. The slab was cut from the crystal at rev-vdW-DF2's lattice (a = 3.226, c = 7.858 Å), and is 8.4 Å thick, with its lowest 57% of atoms held and Si outermost. In rev-vdW-DF2 it had the lowest surface energy of 19 endings of 9 low-index faces that aren't polar, each in its smallest cell, at chemical potentials midway between those of the film's equilibria with its two neighbouring solids. In rev-vdW-DF2's tests of this slab with Cl, CO and an adatom, a finer k-mesh than the energies' moved an energy of adsorption by up to 0.005 eV (0.3%), a wider cell (where the site was the same) by 0.04 eV (2.4%), and more held layers by 0.09 eV (5.5%), where the percentages are of those energies' mean size. Its outer atoms shift off their symmetric places, in patterns that lie within 0.02 eV a cell of one another. The film is taken to be this form of the crystal, though it may grow in another, or be amorphous.", "method": "Plane-wave PAW DFT. rev-vdW-DF2 made the structures and vibrations, from starts that learned potentials proposed, and r²SCAN+rVV10, optB88-vdW and RPBE are single points on those structures. optB88-vdW is close kin to rev-vdW-DF2, so their agreement shows little, and RPBE has no dispersion, so it binds large fragments too weakly. A star marks what is adsorbed. Each fragment is alone in its cell on a clean face, where a film that grows is crowded and rough. Energies are electronic, with no zero-point energy unless they say so. The slab is W24Si60, with its lowest 48 atoms held, in a cell of 1.24 nm² by 22.5 Å, with a dipole correction. Its k-mesh is 2×2 shifted for structures and 3×3 for energies, which are extrapolated from a Gaussian smearing of 0.2 eV. Each energy had a search for lower electronic states. rev-vdW-DF2's also tested for a magnet, and the other methods have spin only where it found one. Free molecules and solids were relaxed in rev-vdW-DF2 too, in cells and meshes of their own, and each method has one cutoff for them and the slab. Atoms count as bonded within 1.22 times the sum of their covalent radii plus 0.1 Å, and hollows of different stacking aren't told apart. Wavenumbers are with the slab held still, so by the reduced mass the stretch of a bond to one of its atoms is too low, by up to about half where that atom is much the lighter.", "search": "The learned potential PET-MAD relaxed 40 starts, which were made by docking it at random sites. It then tried 16 changes to the lowest. Another learned potential relaxed 48 more starts. DFT relaxed 5 of the proposed structures.", "known_errors": ["Against 9 binding energies of H, O and small molecules on Ru, Rh and Ir, derived from measurements, the mean absolute error was 0.33 eV (29% of the mean size) in rev-vdW-DF2, 0.49 (43%) in r²SCAN+rVV10, 0.33 (29%) in optB88-vdW and 0.29 (25%) in RPBE. In rev-vdW-DF2, all of them were too strong. RPBE's error is mostly that of NH₃ and two alkanes, which it binds too weakly or not at all. In rev-vdW-DF2, 7 differences between them of over 0.2 eV (0.61 on average) were 25% off, and 100% had the right sign. So rev-vdW-DF2 missed our pass mark (0.2 eV and 25%, with differences under 50% off and 85% right in sign). Trends between faces are barely tested. No measured case had a halogen, a precursor or a large ligand, or was on Mo or a compound.", "No measured case had B, Si, P, a bare cluster or a C–C scission, and the error in an energy of formation grows with each atom.", "A random 75 early fragments were searched again, about three times as hard and from another seed. In rev-vdW-DF2 that found a state over 0.1 eV lower (3% of a mean formation energy) in 6 of them, by at most 0.8 eV. The larger ones among them had had about 50 to 65 starts on PET-MAD, where later ones have 112."], "formation_energy_eV": {"reaction": "2 CH4(g) → C2* + 4 H2(g)", "rev-vdW-DF2": 4.04, "r²SCAN+rVV10": 4.4, "optB88-vdW": 4.01, "RPBE": 4.61, "range": "0.60 eV, 14% of their mean size (0.39 eV without RPBE)", "signs": "agree"}, "formation_energy_per_atom_eV": {"rev-vdW-DF2": 2.02, "r²SCAN+rVV10": 2.2, "optB88-vdW": 2.01, "RPBE": 2.3}, "in_rev-vdW-DF2": {"bonded": "C to 1 Si and 1 W; C to 2 Si and 1 W", "bonds_to_the_slab_Å": {"C1–Si(s)": [1.8], "C1–W(s)": [2.14], "C2–Si(s)": [1.9, 1.97], "C2–W(s)": [2.27]}, "own_bonds_Å": {"C1–C2": 1.39}, "bader_charge_e": -2.41, "bader_charges_e": {"C1": -1.09, "C2": -1.31}, "work_function_eV": {"clean": 4.63, "with_it": 4.63}, "d_band_centre_of_the_bonded_atoms_when_clean_eV": -0.31, "largest_move_of_a_slab_atom_Å": 0.59, "wavenumbers_cm-1": "262 408 479 532 602 1248", "poses_and_their_eV_above_it_on_the_structures_mesh": [["C to 1 Si and 1 W; C to 2 Si and 1 W", 0.0], ["C to 1 Si and 1 W (×2)", 0.26], ["C to 2 Si and 1 W; C to 2 Si", 0.75], ["C to 2 Si and 1 W; C to 3 Si", 0.81]], "structure_Å": "C1 0.00 0.00 0.74; C2 0.63 1.23 0.61; W(s) 0.79 -0.05 -1.25; Si(s) -1.08 -1.26 0.04; Si(s) -0.20 2.67 -0.33; Si(s) 2.52 1.46 0.15"}, "run_times": ["a search for a fragment's poses with the learned potential PET-MAD (86 atoms): 246 s on 16 vCPUs (Intel Xeon).", "relaxations with a learned potential, and not DFT (86 atoms): 11 s on one shared H100.", "rev-vdW-DF2 relaxation of a slab, 6 runs (84 to 86 atoms): 26 to 109 s each on 16 vCPUs (AMD EPYC, Intel Xeon).", "rev-vdW-DF2 single point on a slab, with a search for lower electronic states, 3 runs (84 to 86 atoms): 18 to 300 s each on 16 vCPUs (AMD EPYC).", "r²SCAN+rVV10 single point on a slab, with a search for lower electronic states, 2 runs (84 to 86 atoms): 68 to 94 s each on 16 vCPUs (AMD EPYC).", "optB88-vdW single point on a slab, with a search for lower electronic states, 2 runs (84 to 86 atoms): 23 to 123 s each on 16 vCPUs (AMD EPYC, Intel Xeon).", "RPBE single point on a slab, with a search for lower electronic states, 2 runs (84 to 86 atoms): 18 to 28 s each on 16 vCPUs (AMD EPYC).", "rev-vdW-DF2 force constants of an adsorbate by finite differences in the DFT code (86 atoms): 257 s on 16 vCPUs (Intel Xeon)."]}